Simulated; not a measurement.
{"material": "amorphous SiO₂/largely crystalline HfO₂ with an oxide layer of 50% Mg and 50% Y", "family": "dipole layers between amorphous silica and largely crystalline hafnia", "design": {"dopant": "Mg", "codopant": "Y", "share": 50}, "added_cations_1e14_per_cm2": {"Mg": 3.63, "Y": 3.63}, "method": "Learned potentials made this structure. NEP89 quenched the two films, and PET-MAD relaxed them, and then, with every mass set to 25 u, melted the middle of the stack at 5000 K, held it at 3200 K for 4.5 ps, cooled it to 1400 K in 9 ps and then to 100 K, and relaxed it. r²SCAN at 500 eV (PAW, Γ point, dipole correction) then relaxed it for up to 12 steps, towards 0.12 eV/Å. Atoms tagged 0 stayed where the potentials put them, and those tagged 2 moved as one body. The undoped stacks' and crystalline oxides' values were calculated beforehand in the DFT code, with the same PAW files. A threshold shift is the vacuum step of a blank, which is the same stack with a layer of HfO₂, less this stack's.", "check_against_measurements": "This method missed its check: for six elements, differences between mean shifts were 0.32 V off, where 0.25 was allowed and predicting no change gives 0.44. That supports a large change's direction, and not its size. The other quantities are unchecked. Measured with Y alone, in other stacks: −0.14 V for 0.1 nm of its oxide, and −0.22 V for 0.7 nm (Zheng et al., IEEE Transactions on Electron Devices, 2022).", "limits": "There is no silicon channel, gate metal or fixed charge, and the layer was put at the interface by hand. The potentials have no explicit long-range electrostatics. PET-MAD's energies favour large dipoles more than r²SCAN's do, so it probably exaggerates differences between layers. The slab's free faces can set its gap. The melt's height is fixed by an assumed volume for each oxide, which the added thickness mostly repeats.", "note": "This is one small glass. Its step scatters from glass to glass by 0.6 to 1.2 V, depending on the layer, so only the mean of many is a prediction. A state's shares are as the DFT code divides it among the atoms, and another division would give other shares.", "zero_of_the_shifts": "The blank only adds HfO₂ to HfO₂, which should shift nothing, yet its vacuum step lies 0.26 ± 0.05 V from that of the stack with no layer, for an unknown cause. So the zero of these shifts is unsure by about that much, and those from the blank were mostly more negative than the measured ones.", "threshold_shift_of_all_cells_V": {"mean": -0.422, "standard_error": 0.072, "cells": 128, "mean_from_the_stack_with_no_layer": -0.158}, "r2SCAN": {"vacuum_step_hafnia_less_silica_eV": -0.713, "slab_gap_eV": 3.682, "highest_filled_state_shares": {"Si": 0.0, "O": 0.94, "Hf": 0.06, "Y": 0.0, "Mg": 0.0}, "lowest_empty_state_shares": {"Si": 0.0, "O": 0.44, "Hf": 0.55, "Y": 0.01, "Mg": 0.0}, "threshold_shift_V": -0.448, "largest_force_left_eV_per_angstrom": 0.117, "dopants": {"Mg": {"effective_coordination_number": 4.07, "oxygen_bond_angstrom": 2.012, "share_of_its_oxygens_on_Si": 0.88, "share_of_its_oxygens_on_Hf": 0.31}, "Y": {"effective_coordination_number": 5.63, "oxygen_bond_angstrom": 2.297, "share_of_its_oxygens_on_Si": 0.45, "share_of_its_oxygens_on_Hf": 0.68}}, "Si_O_Si_bridges": 39, "oxygens_on_one_Si": 18, "O_O_bonds": 0}, "structure_from_the_learned_potentials": {"cell_angstrom": [10.5, 10.5, 29.0], "elements": "Si Si O O Si O Si O Si Si O O O O O O Si O O Si O O Si O O O O O Si O O O O Si O O Si Si O O Si O Si Si O O Si Si O O O O O O Si O O O O O O O Si O O Si O Si Si O O Si O O O O O O Hf O Hf O O O Hf O O O O O O O Hf O O Hf O O O Hf O Hf Hf Hf Hf O Hf O Hf Hf O Hf O O O O O Hf O O Hf Hf O O Hf Hf O O O O O O O O O Hf Hf O O O Hf O Hf Hf Y Y O O Mg O O O O O O Mg Mg Y O O Y Mg", "tags": "010100001110000111011110010011111110011000011100010101100011100111101110222111122111211111221222111121221221211221212112212121111211122211211112111111111111111111", "positions_angstrom": [[4.026, 0.804, 6.214], [5.346, 5.168, 13.173], [7.85, 9.579, 5.367], [7.657, 6.678, 10.023], [6.425, 9.243, 6.125], [7.815, 1.216, 8.581], [9.622, 6.257, 6.043], [5.628, 2.714, 8.861], [5.619, 8.244, 12.36], [1.904, 3.248, 10.248], [9.623, 6.864, 11.718], [0.784, 2.546, 5.523], [5.471, 4.987, 5.574], [0.204, 5.222, 5.342], [9.85, 6.064, 7.661], [8.87, 4.062, 15.814], [6.495, 1.606, 9.617], [2.658, 10.2, 9.872], [6.724, 6.075, 7.635], [7.177, 5.434, 9.094], [0.512, 4.103, 9.839], [3.354, 3.993, 10.125], [7.277, 2.79, 12.476], [9.876, 7.841, 5.696], [8.093, 5.905, 5.533], [5.619, 8.927, 13.853], [2.8, 4.302, 5.462], [1.184, 4.244, 7.535], [7.981, 6.904, 11.576], [5.363, 0.538, 10.15], [0.853, 6.552, 9.528], [2.031, 2.049, 9.201], [5.368, 7.46, 16.508], [4.677, 4.023, 9.162], [6.037, 3.797, 12.675], [3.598, 0.368, 7.747], [8.024, 10.09, 8.491], [0.511, 7.395, 10.922], [5.058, 6.693, 12.469], [4.524, 2.376, 6.057], [1.084, 0.961, 5.826], [5.212, 10.276, 5.741], [9.383, 9.387, 5.937], [9.534, 10.092, 10.954], [7.282, 2.166, 10.933], [3.77, 4.734, 13.063], [1.238, 4.073, 5.923], [2.177, 0.593, 8.536], [4.113, 4.438, 7.714], [2.115, 1.852, 14.522], [6.049, 7.687, 5.726], [5.708, 5.078, 9.784], [2.629, 0.649, 5.345], [8.27, 9.67, 10.018], [4.558, 6.236, 15.771], [6.734, 9.429, 7.727], [9.28, 9.691, 7.542], [1.032, 0.646, 7.413], [8.248, 4.26, 9.209], [1.653, 2.808, 11.776], [1.688, 7.273, 11.946], [10.432, 10.447, 5.244], [4.257, 4.004, 6.157], [6.981, 1.507, 13.487], [7.172, 8.288, 11.933], [4.013, 10.364, 10.866], [0.194, 8.977, 10.597], [0.467, 5.274, 8.555], [2.287, 0.696, 15.718], [9.298, 10.027, 12.554], [4.579, 8.89, 11.318], [6.55, 6.152, 6.04], [5.516, 9.805, 22.944], [7.982, 8.386, 21.601], [2.967, 9.928, 23.057], [5.613, 5.491, 14.765], [7.969, 6.613, 15.671], [0.203, 1.075, 20.993], [8.111, 6.331, 17.69], [10.49, 9.956, 23.1], [9.818, 1.382, 22.747], [7.442, 8.494, 17.468], [7.021, 6.741, 19.424], [1.608, 9.978, 19.364], [9.585, 4.719, 22.614], [4.112, 3.191, 19.035], [6.528, 1.76, 17.685], [1.6, 6.478, 19.341], [8.758, 1.495, 16.116], [0.244, 4.886, 20.977], [3.078, 6.586, 22.985], [8.006, 4.534, 21.43], [5.745, 8.287, 18.748], [0.582, 3.045, 22.894], [8.451, 6.411, 23.075], [6.738, 9.99, 21.374], [0.19, 6.956, 15.081], [10.145, 1.604, 13.892], [5.388, 5.072, 20.88], [0.062, 8.591, 16.323], [5.546, 1.33, 21.138], [4.852, 4.934, 18.788], [4.221, 8.268, 22.495], [1.911, 3.041, 21.368], [8.598, 0.488, 14.27], [2.734, 8.295, 21.081], [1.623, 9.992, 21.451], [6.733, 10.14, 19.295], [4.273, 1.082, 22.748], [0.404, 1.079, 18.79], [3.796, 5.311, 16.864], [9.643, 8.061, 22.652], [0.391, 6.471, 22.956], [8.915, 9.145, 15.178], [2.812, 4.833, 21.14], [1.477, 1.393, 17.032], [5.799, 1.772, 23.756], [1.691, 5.922, 15.86], [1.886, 7.807, 16.985], [8.669, 2.991, 23.456], [6.947, 6.36, 21.557], [0.391, 4.904, 18.871], [8.057, 0.901, 22.026], [9.886, 9.984, 17.755], [4.341, 4.969, 22.649], [6.96, 8.316, 15.416], [4.164, 9.544, 18.515], [9.953, 6.941, 17.746], [1.284, 9.955, 15.318], [3.497, 3.046, 22.818], [0.299, 8.247, 21.126], [1.098, 2.984, 19.405], [3.469, 0.562, 12.214], [5.57, 6.798, 22.932], [2.751, 1.177, 21.226], [1.705, 6.496, 21.387], [7.958, 3.175, 17.388], [5.445, 8.392, 20.825], [6.029, 4.324, 23.436], [9.018, 1.788, 18.588], [2.603, 8.225, 18.769], [8.952, 4.602, 18.541], [7.922, 0.141, 17.524], [6.858, 2.839, 22.516], [9.212, 5.433, 14.102], [1.181, 0.776, 12.541], [6.53, 4.664, 17.697], [1.065, 4.454, 17.071], [3.073, 6.556, 12.873], [3.297, 6.733, 14.838], [8.71, 3.518, 12.503], [7.507, 5.955, 12.799], [3.85, 0.465, 15.895], [1.054, 4.558, 14.416], [10.155, 1.076, 10.721], [2.417, 3.491, 13.431], [9.227, 3.064, 10.483], [4.825, 1.203, 18.885], [4.209, 6.931, 18.95], [6.793, 10.35, 15.723], [0.23, 2.798, 15.627], [5.242, 0.354, 14.539]]}, "structure_after_r2SCAN": {"cell_angstrom": [10.5, 10.5, 29.0], "elements": "Si Si O O Si O Si O Si Si O O O O O O Si O O Si O O Si O O O O O Si O O O O Si O O Si Si O O Si O Si Si O O Si Si O O O O O O Si O O O O O O O Si O O Si O Si Si O O Si O O O O O O Hf O Hf O O O Hf O O O O O O O Hf O O Hf O O O Hf O Hf Hf Hf Hf O Hf O Hf Hf O Hf O O O O O Hf O O Hf Hf O O Hf Hf O O O O O O O O O Hf Hf O O O Hf O Hf Hf Y Y O O Mg O O O O O O Mg Mg Y O O Y Mg", "tags": "010100001110000111011110010011111110011000011100010101100011100111101110222111122111211111221222111121221221211221212112212121111211122211211112111111111111111111", "positions_angstrom": [[4.026, 0.804, 6.214], [5.63, 5.205, 12.891], [7.85, 9.579, 5.367], [7.678, 6.784, 9.906], [6.425, 9.243, 6.125], [7.815, 1.216, 8.581], [9.622, 6.257, 6.043], [5.628, 2.714, 8.861], [5.739, 8.26, 12.204], [1.96, 3.244, 10.166], [9.713, 6.828, 11.596], [0.784, 2.546, 5.523], [5.471, 4.987, 5.574], [0.204, 5.222, 5.342], [9.85, 6.064, 7.661], [9.091, 4.079, 15.582], [6.539, 1.631, 9.58], [2.684, 10.299, 9.944], [6.724, 6.075, 7.635], [7.214, 5.46, 9.07], [0.544, 4.096, 9.834], [3.377, 4.052, 10.095], [7.425, 2.745, 12.377], [9.876, 7.841, 5.696], [8.093, 5.905, 5.533], [5.648, 8.911, 13.688], [2.8, 4.302, 5.462], [1.184, 4.244, 7.535], [8.072, 6.893, 11.446], [5.439, 0.555, 10.096], [0.982, 6.518, 9.466], [2.13, 2.114, 9.057], [5.581, 7.44, 16.234], [4.706, 4.043, 9.152], [6.162, 3.689, 12.593], [3.598, 0.368, 7.747], [8.024, 10.09, 8.491], [0.605, 7.41, 10.803], [5.222, 6.715, 12.181], [4.524, 2.376, 6.057], [1.084, 0.961, 5.826], [5.212, 10.276, 5.741], [9.383, 9.387, 5.937], [9.693, 10.084, 10.767], [7.406, 2.165, 10.838], [4.022, 4.761, 12.809], [1.238, 4.073, 5.923], [2.177, 0.593, 8.536], [4.113, 4.438, 7.714], [2.384, 1.859, 14.312], [6.049, 7.687, 5.726], [5.764, 5.075, 9.783], [2.629, 0.649, 5.345], [8.302, 9.678, 10.013], [4.747, 6.249, 15.468], [6.734, 9.429, 7.727], [9.28, 9.691, 7.542], [1.032, 0.646, 7.413], [8.317, 4.318, 9.208], [1.8, 2.7, 11.66], [1.785, 7.389, 11.833], [10.432, 10.447, 5.244], [4.257, 4.004, 6.157], [7.158, 1.423, 13.324], [7.361, 8.267, 12.007], [4.135, 10.37, 10.82], [0.245, 8.915, 10.299], [0.467, 5.274, 8.555], [2.53, 0.696, 15.482], [9.618, 9.985, 12.374], [4.747, 8.878, 11.102], [6.55, 6.152, 6.04], [5.759, 9.717, 22.577], [8.224, 8.298, 21.234], [3.209, 9.84, 22.69], [5.848, 5.584, 14.481], [8.212, 6.586, 15.277], [0.445, 0.983, 20.639], [8.36, 6.189, 17.291], [10.732, 9.868, 22.733], [10.06, 1.294, 22.38], [7.713, 8.371, 17.117], [7.307, 6.642, 19.056], [1.855, 9.907, 19.005], [9.828, 4.631, 22.247], [4.302, 3.1, 18.66], [6.746, 1.664, 17.361], [1.848, 6.399, 18.975], [8.992, 1.473, 15.856], [0.489, 4.816, 20.613], [3.32, 6.498, 22.618], [8.249, 4.446, 21.063], [6.004, 8.164, 18.399], [0.824, 2.957, 22.527], [8.693, 6.323, 22.708], [6.98, 9.902, 21.007], [0.409, 6.939, 14.742], [10.376, 1.566, 13.675], [5.638, 4.961, 20.507], [0.331, 8.571, 15.957], [5.788, 1.241, 20.771], [5.063, 4.834, 18.436], [4.464, 8.18, 22.128], [2.154, 2.953, 21.001], [8.817, 0.464, 14.047], [2.976, 8.207, 20.714], [1.865, 9.903, 21.084], [6.977, 10.026, 18.934], [4.516, 0.994, 22.381], [0.602, 0.994, 18.49], [4.008, 5.268, 16.52], [9.886, 7.973, 22.285], [0.633, 6.383, 22.589], [9.136, 9.13, 14.895], [3.054, 4.745, 20.774], [1.647, 1.339, 16.741], [6.041, 1.684, 23.389], [1.892, 5.894, 15.556], [2.106, 7.795, 16.658], [8.911, 2.903, 23.089], [7.19, 6.272, 21.191], [0.606, 4.849, 18.522], [8.299, 0.813, 21.659], [10.125, 9.885, 17.425], [4.583, 4.881, 22.282], [7.168, 8.266, 15.101], [4.425, 9.427, 18.201], [10.223, 6.742, 17.359], [1.581, 9.945, 14.951], [3.74, 2.958, 22.452], [0.536, 8.154, 20.754], [1.296, 2.901, 19.059], [3.719, 0.483, 12.246], [5.812, 6.71, 22.565], [2.994, 1.089, 20.86], [1.947, 6.407, 21.02], [8.174, 3.065, 17.116], [5.699, 8.281, 20.474], [6.272, 4.236, 23.069], [9.197, 1.651, 18.335], [2.856, 8.147, 18.443], [9.175, 4.48, 18.245], [8.155, 0.031, 17.238], [7.101, 2.751, 22.149], [9.415, 5.372, 13.815], [1.399, 0.66, 12.45], [6.747, 4.571, 17.354], [1.344, 4.387, 16.753], [3.246, 6.539, 12.577], [3.484, 6.753, 14.551], [8.867, 3.45, 12.408], [7.529, 5.792, 12.505], [4.085, 0.517, 15.795], [1.272, 4.541, 14.108], [10.278, 1.056, 10.462], [2.716, 3.463, 13.196], [9.319, 2.99, 10.354], [4.992, 1.102, 18.441], [4.454, 6.828, 18.622], [7.012, 10.285, 15.45], [0.468, 2.799, 15.35], [5.406, 0.331, 14.331]]}, "run_times": ["melt and quench of 2 cells with the learned potential PET-MAD, 64 runs (162 atoms): 3,751 to 5,517 s each on 4 vCPUs (AMD EPYC).", "r²SCAN relaxation, 128 runs (162 atoms): 134 to 1,151 s each on 16 vCPUs (AMD EPYC, Intel Xeon).", "HSE06 single point, 4 runs (162 atoms): 426 to 586 s each on 16 vCPUs (AMD EPYC)."]}